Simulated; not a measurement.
{"property": "binding energies and charge levels of a defect pair", "host": "crystalline InGaZnO₄, with Ga and Zn ordered in rows", "formula": "InGaZnO4", "space_group": "P2/m", "defect": "Al on a site of Zn next to an interstitial H", "symbol": "Al_Zn–H_i", "method": "The defects' values and the gaps are calculated by DFT, and not measured. The main ones are the hybrid HSE06's, with PBE0's and r²SCAN's beside them where those were obtained. The program is the DFT code, a plane-wave PAW code, at 420 eV, with one mean-value k-point in each supercell. In every functional the cell is held at r²SCAN's lattice, and the host's sites and the distances between them are r²SCAN's. At each charge r²SCAN relaxed many starts in the small cell (sites, bonds made or broken, spins and random moves), and the best of those in the main cell. HSE06 then relaxed the best few at the charges that might be stable, with further starts where a carrier might settle on one atom. PBE0, whose gap is wider, relaxed HSE06's lowest states again. Charged cells have Kumagai and Oba's correction (Phys. Rev. B 89, 195205), by our own code, with the static permittivity. Band edges are the perfect crystal's in the same functional, a hybrid's from a coarse mesh plus r²SCAN's change to a fine one, and they aren't shifted to the measured gap. As a check of the size, r²SCAN's lowest structures were relaxed again in the large cell. There is no spin–orbit coupling, dispersion term or vibrational energy. Each run's spin is collinear and fixed. Open shells with no net spin were tried only on dangling bonds in a covalent crystal, or where some moments had turned over by themselves. Holes on separate anions were mostly tried only with parallel spins, so their net spin is undecided.", "known_error": "Against 60 measured levels of pairs, most of them in Si and none a deep one in an oxide, this method's HSE06 missed by 0.09 eV on average and by at most 0.42, so close levels or spins may be in the wrong order, and 14 of the 60 came out metastable or at or beyond a band's edge. Against 18 measured binding energies HSE06 missed by 0.21 eV on average and by at most 0.74, nearly always binding too strongly. Other functionals' values weren't checked against measurements. Levels in wide-gap oxides and nitrides are probably less sure, since they move with the share of exact exchange. The large cell moved about 95% of r²SCAN's levels and bindings by 0.09 eV or less, though it tends to move a layered host's further. Searching 61 defects again, with three times the random moves, found a lower state in HSE06 for 5 of them, by 0.2 to 0.5 eV, and at 7 of 183 stable charges.", "definitions": "The two parts are nearest neighbours of their kinds of site, and an interstitial lies beside its partner or on an atom beside it. A binding energy is the separate parts' energy less the pair's, so it's positive where they attract. At a fixed charge the parts share it in the cheapest way that their counted states allow, which may leave a hole (h⁺) or an electron (e⁻) to the crystal. At a given Fermi level each has its own stable charge, and electrons come and go at that level. A neutral defect is the lowest of its neutral state and its charged ones with their carriers given to the crystal, at the band's edge or self-trapped. Each charge has the lowest sites, shape and spin that were found for it, so a level may join states on unlike sites. Levels are thermodynamic. Stable charges, structures and unlabelled values are HSE06's. A level at or just beyond an edge is of a localised state, and may lie inside the real gap, above all where HSE06's is too narrow. Another functional's values are for the same charges, from its own valence band, and may lie outside its own gap. They're left out where no such state was obtained in it, or its lowest isn't counted. A state isn't counted if a carrier has over 30% of its weight spread on the far half of the atoms, so shallow, hydrogen-like levels are missing, and such a donor or acceptor shows as charged across the gap. Nor is one in which the host breaks down at an extreme charge, by joining its anions with more holes than the parts bring or by further atoms leaving their sites, though most that have a milder charge's shape do count, as do most pairs with v_O at +2. Such states weren't searched in full. A state's energy is its cell's less the perfect cell's, with its electrons exchanged at the valence band's top and no reservoir for its atoms. Its nearest atoms are in Å from its middle. An atom's moment is the spin in its share of the cell, which can be a neighbour's dangling bond's. A small v is a vacancy.", "notes_with_values_in_HSE06_unless_they_name_another_method": [], "band_gap_eV": {"HSE06": 2.98, "PBE0": 3.68, "r2SCAN": 1.78}, "binding_energies": {"at_fixed_charge": [{"reaction": "Al_Zn(+1) + H_i(+1) → Al_Zn–H_i(+2)", "binding_eV": {"HSE06": -0.48, "PBE0": -0.49, "r2SCAN": -0.54, "r2SCAN_in_the_large_cell": -0.52}}], "by_fermi_level_in_HSE06": [{"fermi_level": "the valence band's top", "reaction": "Al_Zn(+1) + H_i(+1) → Al_Zn–H_i(+2)", "binding_eV": {"HSE06": -0.48}}, {"fermi_level": "mid-gap", "reaction": "Al_Zn(+1) + H_i(+1) → Al_Zn–H_i(+2)", "binding_eV": {"HSE06": -0.48}}, {"fermi_level": "the conduction band's bottom", "reaction": "Al_Zn(+1) + H_i(+1) → Al_Zn–H_i(+2)", "binding_eV": {"HSE06": -0.48}}], "between_neutral_defects_in_HSE06": {"binding_eV": {"HSE06": -0.48}, "with_their_carriers_in_the_crystal": ["Al_Zn–H_i(+2)", "Al_Zn(+1)", "H_i(+1)"]}}, "stable_charges_in_HSE06": [2], "charge_transition_levels": [], "levels_at_or_just_beyond_an_edge_in_HSE06": [{"transition": "(+2/0)", "above_valence_band_eV": {"HSE06": 3.14, "PBE0": 3.52, "r2SCAN": 2.1, "r2SCAN_in_the_large_cell": 2.09}, "below_conduction_band_in_HSE06_eV": -0.15, "below_conduction_band_in_PBE0_eV": 0.16}], "parts_alone": {"Al_Zn": {"stable_charges_in_HSE06": [1], "charge_transition_levels": []}, "H_i": {"stable_charges_in_HSE06": [1], "charge_transition_levels": []}}, "states": [{"method": "HSE06", "charge": 2, "stable_for_fermi_levels_eV": [0.0, 2.98], "net_spin_μB": 0, "structure": "One H lies between the sites, with 1 O at 0.97 Å. One Al lies on a 5-fold site of Zn, with 5 O at 1.78 to 2.28 Å. Those two atoms are 2.90 Å apart.", "energy_eV": {"HSE06": 2757.197}, "of_which_Kumagai_Oba_correction_eV": 0.487, "nearest_atoms": ["H -0.22 -1.22 -0.76", "Al 0.22 1.22 0.76", "O -1.13 -1.49 -0.96", "O 0.27 2.98 1.01", "O 1.77 0.35 1.01", "O -1.35 0.31 1.07", "O 0.17 1.18 -1.08", "O 1.75 -1.68 -1.22", "Ga -1.44 -1.64 1.07", "O 0.29 1.25 3.04", "In 0.25 -2.69 -2.45", "O 0.15 -2.64 1.13", "In -1.46 0.31 -2.30", "Zn 1.86 -1.65 0.80", "O 0.19 -0.68 -3.32", "In 1.87 0.25 -2.18"], "next_state_found": {"method": "HSE06", "higher_by_eV": {"HSE06": 0.09}, "net_spin_μB": 0, "structure": "One Al lies on a 5-fold site of Zn, with 4 O at 1.78 to 1.82 Å. One H lies between the sites, with 1 O at 0.98 Å. Those two atoms are 2.80 Å apart."}}, {"method": "HSE06", "charge": 1, "stable_for_fermi_levels_eV": null, "net_spin_μB": 1, "structure": "One H lies between the sites, with 2 Zn at 2.03 to 2.07 Å, 5 O at 2.13 to 2.37 Å and 1 Ga at 2.19 Å. One Al lies on a 5-fold site of Zn, with 5 O at 1.79 to 2.20 Å. Those two atoms are 4.05 Å apart. Its largest moments, in μB, are 0.61 on H.", "energy_eV": {"HSE06": 2761.683}, "of_which_Kumagai_Oba_correction_eV": 0.133}, {"method": "HSE06", "charge": 0, "stable_for_fermi_levels_eV": null, "net_spin_μB": 0, "structure": "One H lies between the sites, with 1 Ga at 1.67 Å and 2 Zn at 1.82 to 1.93 Å. One Al lies on a 5-fold site of Zn, with 5 O at 1.80 to 2.00 Å. Those two atoms are 3.45 Å apart.", "energy_eV": {"HSE06": 2763.469}, "of_which_Kumagai_Oba_correction_eV": 0}], "search": {"charges_tried": [-2, -1, 0, 1, 2], "r2SCAN_relaxations_in_the_small_cell": 295, "r2SCAN_relaxations_in_the_main_cell": 25, "HSE06_relaxations": 8}, "host_crystal": {"lattice": "relaxed in r²SCAN", "primitive_cell_Å": ["6.6339 0.0247 0.0277", "-1.6478 2.8541 0.0000", "1.6985 0.9806 8.6079"], "atoms_Å": ["Ga 1.6543 2.8578 0.0470", "In 1.6927 2.8800 5.5759", "Ga 0.0327 1.9216 2.4968", "O 1.6350 2.8467 2.2002", "O 0.0520 1.9327 0.3436", "O 6.6606 1.9428 4.4664", "O 5.0066 0.9878 6.7130", "Zn 1.6929 0.9774 8.5639", "In 5.0097 2.8923 5.5897", "Zn 3.3403 1.9285 2.5878", "O 5.0529 2.9173 2.3209", "O 3.2680 1.8868 0.2505", "O 3.3670 1.9440 4.5695", "O 1.6662 0.9620 6.5822"], "static_permittivity_in_r2SCAN_xx_yy_zz": [9.2, 9.1, 17.2], "supercells": {"small": {"atoms": 84, "nearest_image_Å": 9.9}, "main": {"atoms": 168, "nearest_image_Å": 13.2, "matrix": [[-2, -3, 1], [0, 3, -1], [-1, -3, -1]], "k_point": [0.147, 0.187, -0.292]}, "large": {"atoms": 336, "nearest_image_Å": 17.3}}}, "run_times": ["search of many r²SCAN relaxations, four at a time, in the small cell, 9 runs (84 to 85 atoms): 733 to 1,902 s each on 16 vCPUs (AMD EPYC).", "r²SCAN relaxation, in the main cell, 26 runs: 74 to 229 s each on 8 vCPUs (AMD EPYC, Intel Xeon).", "HSE06 band edges, in the primitive cell (14 atoms): 20 s on 32 vCPUs (AMD EPYC).", "r²SCAN band edges, in the primitive cell, 2 runs (14 atoms): 8 to 75 s each on 32 vCPUs (AMD EPYC).", "HSE06 relaxation, in the main cell, 9 runs: 7 to 16 s each on one H100.", "r²SCAN relaxation, in the large cell: 64 s on 32 vCPUs (AMD EPYC).", "r²SCAN relaxation, in the large cell, 2 runs: 7 s each on one H100.", "PBE0 relaxation, in the main cell, 3 runs: 7 s each on one H100.", "PBE0 band edges, in the primitive cell (14 atoms): 19 s on 32 vCPUs (AMD EPYC)."]}